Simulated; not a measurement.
{"reaction": "Se(OiPr)2 → Se(OH)(OiPr) + propene", "what": "Loss of an alkene from OiPr in diisopropoxoselenium, in the gas", "ligands": {"OiPr": "isopropoxo", "OH": "hydroxo"}, "about": "Each species is calculated as one uncharged molecule in vacuum, in its lowest form found, whatever its form in a real solid, liquid or vapour. Molecules are chosen to fill series, and some have never been made.", "series": ["Loss of an alkene from OiPr in M(OiPr)2, in the gas", "Loss of an alkene from X in SeX2, in the gas"], "method": {"program": "The DFT code, in Gaussian basis sets, with all electrons and scalar relativity (X2C).", "structures": "Shapes, conformers and spins were searched with the learned potential OrbMol-v2. The lowest few of each spin were then relaxed in PBE0-D3(BJ), which also gave the harmonic vibrations. That used x2c-TZVPPall on C and H, and the energies' basis on other atoms.", "energies": "Single points on those structures, each with a search for lower electronic states, in x2c-TZVPPall (quadruple zeta from K on) with added diffuse functions, and with no counterpoise correction. Open shells are unrestricted, and so is a singlet where that lowers it. Each species has the spin that is lowest in ωB97M-V, which is the main method. ωB97M(2) is a double hybrid.", "CCSD(T)": "On restricted Hartree–Fock orbitals, in x2c-TZVPPall, plus MP2's change on going to x2c-QZVPPall with added diffuse functions. Hf to Hg instead have cc-pwCVTZ-PP and cc-pwCVQZ-PP, with core potentials. The valence is correlated, with any shells just under it, and the rest is frozen. It isn't extrapolated to a complete basis.", "thermal_terms": "An ideal gas at 1 bar, of rigid rotors with PBE0-D3(BJ)'s unscaled harmonic vibrations. The entropy of modes under about 100 cm⁻¹ is damped by Grimme's formula. Only one conformer counts, so entropies and free energies of floppy molecules are rough. All the methods share these terms, and the spin–orbit shift.", "charges_and_bond_orders": "Intrinsic charges and spin populations come from the DFT code's own form of intrinsic atomic orbitals, and bond orders are Wiberg–Mayer indices in similar orbitals.", "spin_orbit_coupling": "Only degenerate radicals' first-order lowering is counted, from their PBE0 orbitals, or for a free atom from the DFT code's built-in PBE atom."}, "check_against_measurements": "This kind of step is unchecked, as the check had no such case. On 16 measured enthalpies of reductive elimination (of H2, CH4, SiH4 or a halogen, mostly from groups 13 and 14), ωB97M-V is off by a mean of 11 kJ/mol (3.7%), and passes the marks that were set beforehand.", "check_of_the_search": "Of 139 random reactions that were searched again, with 2.5 times the effort and other random starts, 0 of 263 species and 2 of 32 saddles came out over 4 kJ/mol lower. The largest fall in a barrier was 41 kJ/mol (13%). The reaction enthalpies moved by a mean of 0.1 kJ/mol (0.04%). That leaves out 1 whose repeat hadn't ended.", "products_less_reactants": {"enthalpy_at_298_K_kJ_per_mol": {"ωB97M-V": 73.1, "PBE0-D3(BJ)": 80.6, "r²SCAN-D4": 77.7, "ωB97M(2)": 77.6, "CCSD(T)": 73.2}, "agreement": "The 5 values agree on its sign. They span 7 kJ/mol, or 10% of ωB97M-V's.", "its_parts_kJ_per_mol": {"ωB97M-V electronic energy": 82.6, "spin–orbit shift": 0.0, "PBE0-D3(BJ) zero-point energy": -11.7, "heating to 298 K": 2.3}, "PBE0-D3(BJ)_entropy_at_298_K_J_per_mol_K": 191, "ωB97M-V_Gibbs_energy_at_1_bar_kJ_per_mol": {"298 K": 16, "500 K": -24, "700 K": -64}, "D3(BJ)_dispersion's_part_of_PBE0's_value_kJ_per_mol": 13.3}, "barrier": {"path": "One step, in the reactant's spin, in which a hydrogen moves from the alkyl group's second carbon to the ligand's donor atom, whose bond to that group breaks. No other mechanism was searched, and one may be faster.", "search": "It's the lowest found in 40 tries with the learned potential OrbMol-v2, refined in PBE0-D3(BJ). It was followed downhill to both sides in PBE0-D3(BJ) too.", "check_against_measurements": "This kind of step is unchecked, as the check had no such case. A check on 9 measured activation energies (of β-hydride elimination from alkyls of B, Al and Ga, and of the decay of SiH4, Si2H6 and GeH4) missed its marks, as only 5 gave a saddle in PBE0. With ωB97M-V added for such saddles, 9 of the same cases give one, and ωB97M-V is off by a mean of 10 kJ/mol (6.3%), and most on Si2H6, whose saddle lies under its products. Its changes between like molecules are 83% off, and too few are clear for a verdict.", "from_the_separate_reactants_to_the_saddle_without_tunnelling": {"enthalpy_at_298_K_kJ_per_mol": {"ωB97M-V": 237.1, "PBE0-D3(BJ)": 220.6, "r²SCAN-D4": 197.4, "ωB97M(2)": 237.1, "CCSD(T)": 236.0}, "agreement": "The 5 values agree on its sign. They span 40 kJ/mol, or 17% of ωB97M-V's.", "its_parts_kJ_per_mol": {"ωB97M-V electronic energy": 258.4, "spin–orbit shift": 0.0, "PBE0-D3(BJ) zero-point energy": -22.3, "heating to 298 K": 1.0}, "PBE0-D3(BJ)_entropy_at_298_K_J_per_mol_K": 14, "ωB97M-V_Gibbs_energy_at_1_bar_kJ_per_mol": {"298 K": 233, "500 K": 231, "700 K": 228}, "D3(BJ)_dispersion's_part_of_PBE0's_value_kJ_per_mol": -1.2}, "saddle_in_PBE0-D3(BJ)": {"imaginary_wavenumber_cm⁻¹": 1325, "breaking": [{"bond": "C–H", "length_Å": 1.295, "order": 0.48}, {"bond": "O–C", "length_Å": 2.155, "order": 0.32}], "forming": [{"bond": "O–H", "length_Å": 1.347, "order": 0.33}], "moving_hydrogen's_intrinsic_charge_e": 0.31, "centre's_intrinsic_charge_e": 0.67, "atoms_Å": "Se 0.000 0.000 0.000; C -1.393 -0.227 -3.008; C -0.563 0.944 -2.527; C -0.931 2.237 -3.221; O -0.751 1.180 -1.128; H -2.453 -0.041 -2.821; H -1.252 -0.378 -4.081; H -1.105 -1.146 -2.495; H 0.498 0.725 -2.704; H -1.980 2.477 -3.041; H -0.321 3.060 -2.849; H -0.777 2.147 -4.298; C -3.431 -2.178 -0.174; C -3.354 -1.214 0.838; C -3.731 0.201 0.664; O -1.277 -1.133 0.267; H -3.953 -1.911 -1.088; H -3.475 -3.223 0.112; H -2.180 -1.904 -0.368; H -3.098 -1.534 1.842; H -4.721 0.357 1.109; H -3.032 0.864 1.176; H -3.778 0.477 -0.389"}}, "rates": {"method": "Transition-state theory for this one path, with no tunnelling or recrossing. It's capped where the step or its reverse would outrun the collisions of hard spheres 5 Å across. It's the forward rate alone, in the high-pressure limit, so a small molecule at a reactor's pressure can be far slower, and a surface far faster. The rates aren't checked against measurements, and an error of 10 kJ/mol changes one 8-fold at 300 °C. The methods share their entropies, whose error can be tenfold too, and isn't in the spread.", "200 °C": {"log10_of_the_rate_per_s": {"ωB97M-V": -12.5, "PBE0-D3(BJ)": -10.7, "r²SCAN-D4": -8.1, "ωB97M(2)": -12.5, "CCSD(T)": -12.4}, "spread_across_methods_in_powers_of_ten": 4.4, "in_ωB97M-V": {"set_by": "the saddle", "ΔH_kJ_per_mol": 238, "log10_of_the_prefactor_of_exp(−ΔH/RT)_per_s": 13.8}}, "300 °C": {"log10_of_the_rate_per_s": {"ωB97M-V": -7.8, "PBE0-D3(BJ)": -6.3, "r²SCAN-D4": -4.2, "ωB97M(2)": -7.8, "CCSD(T)": -7.7}, "spread_across_methods_in_powers_of_ten": 3.6, "in_ωB97M-V": {"set_by": "the saddle", "ΔH_kJ_per_mol": 238, "log10_of_the_prefactor_of_exp(−ΔH/RT)_per_s": 13.9}}, "400 °C": {"log10_of_the_rate_per_s": {"ωB97M-V": -4.6, "PBE0-D3(BJ)": -3.3, "r²SCAN-D4": -1.5, "ωB97M(2)": -4.6, "CCSD(T)": -4.5}, "spread_across_methods_in_powers_of_ten": 3.1, "in_ωB97M-V": {"set_by": "the saddle", "ΔH_kJ_per_mol": 239, "log10_of_the_prefactor_of_exp(−ΔH/RT)_per_s": 13.9}}}, "species": [{"species": "Se(OiPr)2", "name": "diisopropoxoselenium", "formula": "C6H14O2Se", "spin": "singlet", "starts_relaxed": {"by the learned potential": 32, "by DFT, until clearly higher": 3}, "in_PBE0-D3(BJ)": {"bonds_to_the_centre": [{"ligand": "OiPr", "count": 2, "distances_Å": {"Se–O": 1.777}, "bond_order": 0.88, "relaxed_force_constant_N_per_m": 349, "ligand's_intrinsic_charge_e": -0.33}], "angles_degrees": {"O–Se–O": [104]}, "centre's_charge_e": {"intrinsic": 0.66, "Bader": 0.97}, "dipole_moment_D": 0.61, "highest_filled_level_eV": -6.26, "orbital_gap_eV": 5.7, "zero_point_energy_kJ_per_mol": 516.7, "entropy_at_298_K_J_per_mol_K": 451, "strongest_harmonic_infrared_bands_[cm⁻¹,km/mol]": [[681, 76], [854, 93], [957, 119], [1140, 156], [3135, 110]], "atoms_Å": "Se 0.000 0.000 0.000; C -1.145 0.346 -3.170; C -0.183 1.257 -2.439; C -0.213 2.675 -2.959; O -0.522 1.340 -1.043; H -2.165 0.724 -3.079; H -0.887 0.299 -4.230; H -1.113 -0.664 -2.760; H 0.833 0.854 -2.519; H -1.215 3.096 -2.855; H 0.485 3.305 -2.407; H 0.060 2.695 -4.016; C -3.070 -2.453 0.716; C -2.446 -1.079 0.644; C -3.388 -0.038 0.080; O -1.281 -1.217 -0.189; H -3.955 -2.432 1.355; H -2.364 -3.179 1.120; H -3.374 -2.784 -0.280; H -2.117 -0.769 1.642; H -4.274 0.051 0.712; H -2.903 0.937 0.024; H -3.707 -0.323 -0.925"}}, {"species": "Se(OH)(OiPr)", "name": "hydroxo(isopropoxo)selenium", "formula": "C3H8O2Se", "spin": "singlet", "starts_relaxed": {"by the learned potential": 32, "by DFT, until clearly higher": 3}, "in_PBE0-D3(BJ)": {"bonds_to_the_centre": [{"ligand": "OH", "count": 1, "distances_Å": {"Se–O": 1.789}, "bond_order": 0.89, "relaxed_force_constant_N_per_m": 355, "ligand's_intrinsic_charge_e": -0.34}, {"ligand": "OiPr", "count": 1, "distances_Å": {"Se–O": 1.771}, "bond_order": 0.9, "relaxed_force_constant_N_per_m": 366, "ligand's_intrinsic_charge_e": -0.32}], "angles_degrees": {"O–Se–O": [100]}, "centre's_charge_e": {"intrinsic": 0.67, "Bader": 0.97}, "dipole_moment_D": 0.64, "highest_filled_level_eV": -6.39, "orbital_gap_eV": 5.55, "zero_point_energy_kJ_per_mol": 295.7, "entropy_at_298_K_J_per_mol_K": 377, "strongest_harmonic_infrared_bands_[cm⁻¹,km/mol]": [[462, 70], [666, 109], [958, 67], [1140, 71], [3851, 90]], "atoms_Å": "Se 0.000 0.000 0.000; O -0.317 1.726 -0.344; H -0.808 2.083 0.402; C -0.935 -2.180 -2.354; C -1.701 -0.948 -1.926; C -3.189 -1.074 -2.152; O -1.535 -0.718 -0.512; H -1.051 -2.349 -3.426; H 0.130 -2.064 -2.145; H -1.304 -3.058 -1.821; H -1.323 -0.070 -2.461; H -3.706 -0.171 -1.828; H -3.397 -1.234 -3.212; H -3.587 -1.922 -1.591"}}, {"species": "propene", "name": "propene", "formula": "C3H6", "smiles": "C=CC", "spin": "singlet"}], "run_times": ["search over shapes, conformers and spins, with the learned potential OrbMol-v2, 3 runs (9 to 23 atoms): 18 to 208 s each on 4 vCPUs (AMD EPYC).", "PBE0-D3(BJ) relaxations and vibrations, in the DFT code, 2 runs (14 to 23 atoms): 175 to 356 s each on 8 vCPUs (AMD EPYC).", "single points in four functionals, with PBE0's charges and bond orders, in the DFT code, 3 runs (14 to 23 atoms): 82 to 216 s each on 8 vCPUs (AMD EPYC).", "PBE0-D3(BJ) relaxations and vibrations, in the DFT code (9 atoms): 12 s on 4 vCPUs (AMD EPYC).", "single points in four functionals, with PBE0's charges and bond orders, in the DFT code (9 atoms): 27 s on 4 vCPUs (AMD EPYC).", "CCSD(T) in a triple-zeta basis, and MP2 in a quadruple-zeta one, in the DFT code, 2 runs (23 atoms): 23 to 30 s each on one H200.", "CCSD(T) in a triple-zeta basis, and MP2 in a quadruple-zeta one, in the DFT code (14 atoms): 100 s on 16 vCPUs (AMD EPYC).", "CCSD(T) in a triple-zeta basis, and MP2 in a quadruple-zeta one, in the DFT code (9 atoms): 7 s on 8 vCPUs (AMD EPYC).", "search for the saddle point, with the learned potential OrbMol-v2 (23 atoms): 834 s on 4 vCPUs (AMD EPYC).", "PBE0-D3(BJ) saddle search and vibrations, in the DFT code (23 atoms): 673 s on 8 vCPUs (AMD EPYC)."]}